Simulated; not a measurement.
{"formula": "MgZr4C3", "space_group": "R-3m", "property": "Bader charges", "method": {"name": "r²SCAN, with Bader's analysis of the density", "program": "our DFT code", "known_error": "In our tests on over 100 crystals, our DFT code's and VASP's mean charges of an element differed by 0.01 e in the median, and by about 0.3 e at most, in perchlorates, where our DFT code's match a calculation with all the electrons."}, "notes": ["Sites are numbered by element in the order of the structure's list, and are given only where an element's atoms differ by 0.05 e or more.", "A Bader charge is not an oxidation state: in a salt it's usually smaller, and in an alloy it also counts how the atoms share the space.", "Our own script averages the atoms' charges, and gives any maximum of the density on a bond between two like atoms of a non-metal or metalloid to those atoms.", "Electrons between the atoms, as in an electride, count as an atom's unless the density has a maximum there."], "caution": "Some of these results are doubtful; see the notes after them.", "structure": {"cell": {"a": 3.342, "c": 39.792}, "sites": [["Mg", "3a", 0, 0, 0], ["Zr", "6c", 0, 0, 0.1338], ["Zr", "6c", 0, 0, 0.4011], ["C", "3b", 0, 0, 0.5], ["C", "6c", 0, 0, 0.2367]], "relaxed_in": "r²SCAN", "starting_structure": "a calculated one, made by putting other elements into a structure from the Materials Project or the Crystallography Open Database and relaxing it with the learned potential PET-OMat"}, "values": {"mean_charges_e": {"Mg": null, "Zr": 1.59, "C": -2.1}, "charges_of_unlike_sites_e": {"Zr1": 1.94, "Zr2": 1.25}, "mean_basin_volumes_Å3": {"Mg": 16.8, "Zr": 15.1, "C": 14.8}, "electrons_outside_the_atoms_per_formula_unit": null}, "ground_state": {"method": "r²SCAN", "program": "our DFT code", "energy_above_hull_meV_per_atom": 16, "magnetic_order": "none"}, "notes_on_the_results": {"notes": ["The density has maxima away from the nuclei, whose 0.70 electrons per formula unit belong to no atom.", "Some are so faint that a small change of the density could remove them. Mg has +0.62 e with them and about −0.08 without, so its charge is not settled.", "The basins leave out 5% of the cell, where the density is under 0.001 electrons per bohr³ or belongs to no atom."]}, "run_times": {"this_property": ["Our DFT code, r²SCAN single point with Bader charges (8 atoms, 675 k-points): 22 s on 4 vCPUs (AMD EPYC)."]}}